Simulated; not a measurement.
{"formula": "SrPd2P2", "space_group": "P4/mmm", "property": "relaxed structure and formation energy", "method": {"name": "r²SCAN", "program": "dft", "known_error": "On compounds other than oxides and halides in our tests, it missed measured formation enthalpies by 0.06 eV per atom and volumes by 1.6% on average. Its competing phases and elements may have used any of our builds. Put on one zero, their energies agreed within 0.13 meV per atom in nine of ten, but about one magnetic run in fifty ended in another state."}, "notes": ["A learned potential took the relaxation's first steps, and DFT finished it. No distortion of lower symmetry was looked for, except any that an order of spins or orbitals brings, so the crystal may be unstable against one.", "The hull is built from a list of measured and predicted phases of these elements, in the same method. Most of those were relaxed by a learned potential and then loosely by DFT, which in a few left the potential's cell as it was.", "In our tests the cohesive energies of 22 transition metals missed by 0.4 eV per atom on average, and a compound carries its elements' errors in proportion.", "The states at the Fermi level are averaged over about 0.1 eV.", "The formation energy is relative to fcc Sr (ferromagnetic in r²SCAN, unlike the real metal; the moments lower that metal by about 8 meV per Sr atom), fcc Pd (ferromagnetic in r²SCAN, unlike the real metal; the moments lower that metal by about 10 meV per Pd atom) and black P (measured enthalpies usually start from red P or else from white P, which lies higher)."], "structure": {"cell": {"a": 4.202, "c": 5.063}, "sites": [["Sr", "1a", 0, 0, 0], ["Pd", "2e", 0, 0.5, 0.5], ["P", "2h", 0.5, 0.5, 0.227]], "relaxed_in": "r²SCAN", "before_relaxation": {"source": "a calculated one from the Alexandria database", "space_group": "P4/mmm", "cell": {"a": 4.23, "c": 5.083}, "sites": [["Sr", "1a", 0, 0, 0], ["Pd", "2e", 0, 0.5, 0.5], ["P", "2h", 0.5, 0.5, 0.2272]]}}, "values": {"formation_energy_eV_per_atom": -0.885, "energy_above_hull_meV_per_atom": 27, "cohesive_energy_eV_per_atom": 4.24, "band_gap_eV": 0.0, "states_at_fermi_level_per_eV_per_atom": 0.33, "unenhanced_sommerfeld_coefficient_mJ_per_K2_per_mol_of_atoms": 0.78, "density_g_per_cm3": 6.73, "volume_Å3_per_atom": 17.88, "magnetic_order": "none", "dimensions_of_bonding": 3, "is_polar": false, "nearest_neighbours_Å": {"P–P": 2.3, "Pd–P": 2.51, "Sr–P": 3.19}, "neighbours": {"Sr": "8 P at 3.19 Å", "Pd": "4 P at 2.51 Å and 4 Pd at 2.97 Å", "P": "1 P at 2.30 Å, 4 Pd at 2.51 Å and 4 Sr at 3.19 Å"}, "shortest_distances_of_other_pairs_Å": {"Sr–Pd": 3.29}, "lowest_mixture_of_other_formulas": [{"formula": "Sr2Pd4P3", "space_group": "I-4m2", "share_of_atoms": 0.45, "formation_energy_eV_per_atom": -0.967, "structure_is_by_analogy": true}, {"formula": "Sr2Pd3P3", "space_group": "Immm", "share_of_atoms": 0.4, "formation_energy_eV_per_atom": -1.006, "structure_is_from": "the Materials Project"}, {"formula": "PdP2", "space_group": "C2/c", "share_of_atoms": 0.15, "formation_energy_eV_per_atom": -0.497, "structure_is_from": "the Materials Project"}], "energy_above_that_mixture_meV_per_atom": 27}, "measured": ["Measured on SrPd2P2 (I4/mmm): Sommerfeld coefficient 1.23 mJ/(K² mol of atoms) (by low-temperature heat capacity, on a single crystal).", "Measured on SrPd2P2 (ThCr2Si2 type, I4/mmm): band gap 0 eV (a metal, no gap).", "Measured on SrPd2P2 (I4/mmm): band gap 0 eV (a metal, no gap).", "Measured on SrP2Pd2 (I4/mmm): volume 17.48 Å³/atom (diffraction)."], "notes_on_the_results": {"notes": ["Through its 8 P, Sr shares faces with 4 Sr, edges with 4 Sr and 8 Pd, and corners with 16 Pd. Through its 4 P, Pd shares edges with 4 Sr and 6 Pd, and corners with 8 Sr.", "Another structure of this formula, a measured one (COD 1538576) in space group I4/mmm, lies 21 meV per atom below the crystal. That structure has a formation energy of −0.905 eV per atom and 17.6 Å³ per atom, and is listed with 5 atoms in its primitive cell. On its own mesh of k-points, that structure's gap is zero in r²SCAN.", "The relaxed crystal is itself among the listed phases, one built by analogy with a form of BaPd₂P₂.", "No lower state came from starting with parallel spins."]}, "run_times": {"relaxation_and_ground_state": ["The learned potential PET-MAD, first guess at the structure, which DFT may not use (5 atoms): 13 s on 4 vCPUs (AMD EPYC).", "r²SCAN single point, 5 runs (5 atoms): from 6 s to 10 s (both of those: 360 k-points, spin-polarised, light settings) on 4 vCPUs (AMD EPYC), summing to 41 s.", "r²SCAN relaxation (5 atoms, 490 k-points, 6 steps): 12 s on 4 vCPUs (AMD EPYC).", "r²SCAN single point with band energies (5 atoms, 490 k-points, bands at 228 k-points): 15 s on 4 vCPUs (AMD EPYC).", "Together these used 5.4 vCPU-minutes."]}}